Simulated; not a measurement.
{"film": "Mo", "face": "Mo(110)", "precursor": "MoOCl4", "co_reactants": ["O2", "NH3"], "about": "A calculated cycle of thermal atomic layer deposition (ALD), in growth on one face of the film itself, so it says nothing of nucleation on another material. Its values are calculated, and use a measurement only where they say so. The precursor and the process may never have been tried, and volatility wasn't calculated. * marks an adsorbed species, (g) a gas and (s) a solid. Formulas show which atoms are joined, and no multiple bonds.", "caveat": "In rev-vdW-DF2's tests of this slab with Cl, CO and an adatom, a finer k-mesh than the energies' moved an energy of adsorption by up to 0.03 eV (1.5%), a wider cell (where the site was the same) by 0.02 eV (0.8%), and more held layers by 0.02 eV (0.9%), where the percentages are of those energies' mean size.", "series": ["Thermal ALD on Mo(110) with O2 and then NH3, in which the metal's precursor changes", "Thermal ALD on Mo(110) from MoOCl4, in which the co-reactant changes", "Thermal ALD from MoOCl4 and O2 and then NH3, in which the film or its face changes"], "conditions": "MoOCl4 at 10 Pa for 2 s, then O2 at 100 Pa for 10 s, then NH3 at 100 Pa for 10 s, each followed by 5 s in vacuum.", "method": {"slab": "The slab was cut from the crystal at rev-vdW-DF2's lattice (a = 3.149 Å), and is 6.7 Å thick, with its lowest 50% of atoms held.", "dft": "Plane-wave PAW DFT in our DFT code. Each adsorbed fragment and each step was calculated alone on a slab about 11 to 14 Å wide. Learned potentials proposed poses and paths, and rev-vdW-DF2 gave the structures and the adsorbates' harmonic vibrations. r²SCAN+rVV10, optB88-vdW and RPBE are single points on those. optB88-vdW is close kin to rev-vdW-DF2, so their agreement shows little. RPBE has no dispersion, and can leave a molecule unbound on those structures, which acts as a false barrier to its landing, so its kinetics means little for bulky precursors.", "network": "The steps were listed by rule: the loss of each ligand, the scissions of small fragments, chosen transfers of H and of ligands, and the ways to volatile products. A step outside that list may be faster. A metal complex or silane that any of our cycles doses is taken only in the pose in which it lands, even where a step makes it on the face. Some have a form that is lower by 0.2 to about 2 eV, so such a step can be far too slow.", "rates": "Harmonic transition-state theory, on the adsorbates' own modes less a saddle's lowest, with those under 50 cm⁻¹ raised to that, and ideal gases with their full entropy. There's no tunnelling, and equivalent paths count once. Diffusion and a molecule's landing in its adsorbed state are assumed to have no barrier. An atom joins or leaves a solid, with no barrier, as a bare adatom. On a flat face a lone one usually lies well above the solid, so the last ligand may leave more easily at a real step or island. A metal atom can also do so with one of the face's O, as at a kink, and in a further run with one halogen. Either can give etching, which may or may not be real. Where DFT's layers of a compound film's own elements, or of Al or Zn, gather into islands, atoms also pass straight between those and the solids, which can speed etching as well as growth, though a step's values are a lone adatom's. Other atoms first have to leave theirs.", "simulation": "Our own mean-field rate equations, with 15 sites a nm² and nothing fitted to measurements, ran from the clean face for up to 100 cycles. Residues can go on building up for thousands, so even a growth that isn't marked as still changing may later fall, or stop. By-products never return, one with a metal, Si or B but no C or H leaves no faster than its vapour pressure in that functional allows (where it isn't also a reactant, and the calculated solids and 100 Pa of O2 can make it up; RPBE's is often many powers of ten above the others', and can give false etching), and the face keeps its structure. In a cycle, residues stay on top and block the face, and a solid that their chemical potentials favour is only noted. The precursor was also run by itself, on the steps that all its cycles on this face share, and once more with its metal's carbides, nitrides, oxides and phosphides free to grow and one atomic layer of the film within reach. Any carbon of its own can also become graphite, with no barrier, in a third such run, and in no other. In those three its own O, and its N except on a nitride, are crowded as its other fragments are. No other solid has a surface of its own, so the model can miss the growth of an oxide that ends a real window. The cycles ended sooner only where they repeated exactly, or were very slow to integrate. Any others are marked as still changing if their deposit varied by over 5% plus 0.005 atoms a nm² in the last 30, unless they swing. A swing's mean can depend on the time steps. Bare foreign adatoms that are under 1e-20 a site name no solid, unless the face also holds islands of them, or bare carbon chains.", "crowding": "A fragment's binding weakens as in DFT's layers of it, or of one with the same two or more atoms other than H, and steeply beyond the densest, which a small cell can make too sharp for a large ligand. Any other, and NH3, is raised by the layer's spreading pressure times its van der Waals footprint, and if it's volatile by at most its binding. Any attraction in DFT's layers is left out, unless single atoms gather into islands. A gas with a calculated vapour pressure counts as volatile above 1e-4 Pa, a sharp switch that can itself start or stop the growth. Only this cycle's own layers lend their curves, so another cycle on this face may crowd the same fragment differently. A molecule that may lie on top of the layer takes almost no room, so one that evaporates slowly can pile up past a layer. A metal complex's saddle is raised as its reactants are, and any other by the mean of its two sides. There are no hydrogen bonds between unlike species, so NH3 and H2O are hindered too much. In 5678 of our rev-vdW-DF2 calculations of a fragment or a saddle in a layer of another, made after this rule was chosen, the mean rise was 0.52 eV, and 0.80 eV by this rule, whose mean error was 0.50 eV (77% of the rises' mean size). 40% of those layers were of O, CO, Cl or F, and 75% on pure metals. A full layer can jam, since a step's products need their whole size in it, which can give a false lack of growth. Growth can be very sensitive to those sizes: making one residue 7% smaller cut one cycle's a hundredfold, and giving fragments that differ only in H their own sizes, in place of one, moved some onsets by over 200 K, in several functionals alike. The model also assumes that H crowds only H, that bare metal atoms crowd only each other, that a co-reactant's own O, N, halogen, Si, B, Al or Zn species crowd only each other (but for O beside a halide or oxide precursor), and that all the rest crowd each other. In DFT's layers those groups do crowd each other. The assumption stands in for a real layer's defects and for reactions on top of it, so the groups' amounts can add up to more than a real face holds. One further run has a single group."}, "checks_against_measurements": ["This model missed our pass mark against published processes (70% of each outcome right, and temperatures within 50 K, better than guessing their median and 75% in order). So did an earlier version, whose cases guided its changes. It ran at its own doses, on flat faces, and is fitted to no case, but wasn't built blind to any. Growth counted, self-limited or not, at any temperature that the paper tried, unless one foreign solid stayed favoured. The figures are rev-vdW-DF2's. Its new cases are too few for a pass. Of 6 processes that grew the metal, it grew it in 3, but all of those are just old cases with one more dose. In 6 that grew an oxide or a nitride, it grew no metal, but nothing else either. For 7 precursors, its temperatures of decomposition were a mean 219 K from the published ones (42% of the absolute temperature; +162 K with its sign), or 120 K (23%; +40 K) if their carbon can become graphite, against 85 K for guessing their median. Many of the published ones are only upper bounds, and one is disputed. On the old cases, which are no test of the changes, it grew the metal in 19 of the 24 that did (RPBE in 4, and rev-vdW-DF2 in 2 if every adsorbate crowds every other), and wrongly in 3 of the 11 that didn't. It was off by 78 K (16%; +58 K) in 18 lowest reported temperatures of growth, against 47 K for guessing, and by 267 K (50%; +255 K) in 8 of decomposition, or 126 K (24%; +37 K) with graphite, against 86 K. Temperatures outside 50 to 650 °C count as those ends, and without graphite 9 of the 15 precursors didn't decompose below 650 °C. Most of the processes that grew the metal burn the ligands of Ru, Rh or Ir, and none confirms the model's growth from a chloride, or of a silicide or an aluminide.", "Against the tabulated enthalpies of 26 whole reactions of 12 precursors (halides, carbonyls and RuO₄), for each molecule of precursor, the mean absolute error was 1.57 eV (47% of the mean size) in rev-vdW-DF2, 1.59 (47%) in r²SCAN+rVV10, 1.94 (57%) in optB88-vdW and 1.76 (52%) in RPBE. Every one was too far uphill in every method, so the methods' spread doesn't show this error. VASP repeated three of them in all but RPBE, and was a further 0.05 to 0.36 eV uphill (2% to 13% of the error). In rev-vdW-DF2, 93 differences between them of over 0.3 eV (5.1 on average) were 15% off, and 95% had the right sign. So rev-vdW-DF2 missed our pass mark (0.5 eV and 15%). For 3 that burn two precursors' ligands, the mean absolute error was 5.53 eV (8.9% of the mean size) in rev-vdW-DF2, 4.46 (7.1%) in r²SCAN+rVV10, 5.67 (9.1%) in optB88-vdW and 4.88 (7.8%) in RPBE. So rev-vdW-DF2 missed our pass mark (the same).", "Against 15 barriers of small molecules on Ru, Rh, Ir and NiAl, derived from measurements (three are those of functionals that match molecular beams, one of them RPBE), the mean absolute error was 0.41 eV (46% of the mean size) in rev-vdW-DF2, 0.50 (55%) in r²SCAN+rVV10, 0.35 (39%) in optB88-vdW and 0.16 (18%) in RPBE. On average rev-vdW-DF2 put the 7 from the gas 0.56 eV (77%) too low, the 5 splittings on the surface 0.29 eV (31%) too low and the 3 recombinations 0.28 eV (22%) too high. In rev-vdW-DF2, 29 differences between them of over 0.2 eV (0.87 on average) were 58% off, and 86% had the right sign. So rev-vdW-DF2 missed our pass mark (0.2 eV and 25%, with differences under 50% off and 85% right in sign). RPBE met it. Trends between faces are barely tested. No measured case had a halogen, a precursor or a large ligand, or was on Mo or a silicide.", "Against 9 binding energies of H, O and small molecules on Ru, Rh and Ir, derived from measurements, the mean absolute error was 0.33 eV (29% of the mean size) in rev-vdW-DF2, 0.49 (43%) in r²SCAN+rVV10, 0.33 (29%) in optB88-vdW and 0.29 (25%) in RPBE. In rev-vdW-DF2, all of them were too strong. RPBE's error is mostly that of NH₃ and two alkanes, which it binds too weakly or not at all. In rev-vdW-DF2, 7 differences between them of over 0.2 eV (0.61 on average) were 25% off, and 100% had the right sign. So rev-vdW-DF2 missed our pass mark (0.2 eV and 25%, with differences under 50% off and 85% right in sign). Trends between faces are barely tested. No measured case had a halogen, a precursor or a large ligand, or was on Mo or a compound."], "this_network": {"fragments": 36, "steps": {"with a saddle": 50, "with no saddle on their lowest proposed path": 4, "with an estimated top": 3, "dropped, since a fragment of theirs falls apart by itself": 2, "left out for want of a value": 1}, "layers": 9, "left_out": ["MoCl* + H* → Mo* + HCl*"]}, "how_steps_are_given": "Each functional's list is the reaction energy and the barrier (electronic, in eV), and log10 of the rate constant per second at 200, 300 and 400 °C. All are for the bare face, and count from reactants that lie apart, so crowding changes them. A rate is the constant times each reactant's coverage, and a landing's is for one site at its dose's pressure. The bonds and the prefactor are rev-vdW-DF2's, and the prefactor goes with the electronic barrier at 300 °C. The lists of fastest steps rank only scissions, chosen transfers and desorption, and not additions or most other reverse steps, which may be faster.", "cycle": {"simulation": "rev-vdW-DF2's at 400 °C", "outcome": "no growth of Mo, with solid MoO2 favoured", "route": "A closed route for one unit of film, which doesn't run at any useful rate. It's pieced together from the commonest steps in any of that simulation's cycles, with a preference for taking up a co-reactant and for ordinary by-products. On balance this route takes up no O2.", "net": {"reaction": "MoOCl4(g) + 4/3 NH3(g) → Mo(s) + 2/3 N2(g) + 1/2 O2(g) + 4 HCl(g)", "electronic energy, and free energy at 200, 300 and 400 °C with each gas at 1 bar, in eV": {"rev-vdW-DF2": [4.34, 2.13, 1.75, 1.38], "r²SCAN+rVV10": [4.5, 2.28, 1.91, 1.53], "optB88-vdW": [4.57, 2.35, 1.98, 1.6], "RPBE": [4.11, 1.9, 1.52, 1.15]}, "agreement": "The functionals agree on the sign at 300 °C, where they differ by up to 0.46 eV, or 26% of its mean size.", "by_other_methods": {"about": "Enthalpy at 298 K, partly from measurement. The gases and the solid's free atoms are in each method, in Gaussians, with rev-vdW-DF2's vibrations. The atoms condense by their elements' measured enthalpies of sublimation (CRC Handbook, 2000), and a compound forms from its elements in rev-vdW-DF2. It has no spin–orbit coupling, whose lowering of a heavy atom would put deposition further downhill. No rate or simulation uses it. Against the tabulated enthalpies of 12 reductions of gaseous halides and oxides by H₂, the mean absolute error was 0.46 eV (20% of the mean size) in ωB97M-V, 0.55 (23%) in ωB97M(2) and 0.35 (15%) in CCSD(T). So ωB97M-V missed our pass mark (0.5 eV and 15%). On the 26 reactions by which the slabs' methods were checked, the mean absolute error was 0.72 eV (21% of the mean size) in ωB97M-V, 0.85 (25%) in ωB97M(2) and 0.32 (9.4%) in CCSD(T). On the 3 that burn ligands, the mean absolute error was 1.68 eV (2.7% of the mean size) in ωB97M-V, 1.68 (2.7%) in ωB97M(2) and 0.32 (2.1%) in CCSD(T) (on the 1 that gave a value). No scored case had Rh or Ir.", "enthalpy_at_25_°C_eV": {"CCSD(T)": 2.28, "ωB97M-V": 1.98, "ωB97M(2)": 2.73}}}, "doses": [{"dose": "MoOCl4", "sum": "MoOCl4(g) + 4 H* → Mo(s) + 4 HCl(g) + O*", "steps": [{"step": "MoOCl4(g) → MoOCl4*", "rev-vdW-DF2": [-6.07, 0.0, 3.7, 3.7, 3.6], "r²SCAN+rVV10": [-6.79, 0.0, 3.7, 3.7, 3.6], "optB88-vdW": [-5.98, 0.0, 3.7, 3.7, 3.6], "RPBE": [-3.88, 0.0, 3.7, 3.7, 3.6]}, {"step": "MoOCl4* → MoCl4* + O*", "note": "In DFT further bonds parted beyond its top.", "rev-vdW-DF2": [-1.16, 0.16, 10.8, 11.0, 11.2], "r²SCAN+rVV10": [-1.18, 0.18, 10.5, 10.8, 11.0], "optB88-vdW": [-1.22, 0.12, 11.1, 11.4, 11.5], "RPBE": [-1.12, 0.12, 11.1, 11.3, 11.5], "bonds_at_the_saddle": "Mo–O 2.56 Å", "log10_prefactor": 12.4}, {"step": "MoCl4* → MoCl2* + 2 Cl*, with no saddle by assumption", "note": "Many starts of MoCl4* fell apart as they relaxed on the learned potential PET-MAD, so the simulation lets it split and rejoin with no saddle, beside any path that has one. DFT didn't test that.", "reaction_energy_eV": {"rev-vdW-DF2": -0.99, "r²SCAN+rVV10": -0.95, "optB88-vdW": -0.99, "RPBE": -1.17}}, {"step": "MoCl2* → MoCl* + Cl*", "rev-vdW-DF2": [0.04, 0.38, 8.8, 9.5, 10.0], "r²SCAN+rVV10": [-0.01, 0.35, 9.1, 9.8, 10.2], "optB88-vdW": [0.06, 0.4, 8.6, 9.3, 9.9], "RPBE": [0.11, 0.49, 7.7, 8.6, 9.2], "bonds_at_the_saddle": "Mo–Cl 2.88 Å", "log10_prefactor": 12.8}, {"step": "MoCl* → Mo* + Cl*", "rev-vdW-DF2": [-0.3, 0.09, 11.7, 11.9, 12.0], "r²SCAN+rVV10": [-0.32, 0.08, 11.8, 12.0, 12.1], "optB88-vdW": [-0.28, 0.09, 11.7, 11.9, 12.0], "RPBE": [-0.19, 0.14, 11.2, 11.5, 11.6], "bonds_at_the_saddle": "Mo–Cl 2.72 Å", "log10_prefactor": 12.7}, {"step": "Mo* → Mo(s)", "reaction_energy_eV": {"rev-vdW-DF2": -1.12, "r²SCAN+rVV10": -1.18, "optB88-vdW": -1.03, "RPBE": -0.99}}, {"step": "H* + O* → OH*", "times": "4", "rev-vdW-DF2": [1.12, 1.76, -4.9, -1.6, 0.7], "r²SCAN+rVV10": [1.17, 1.86, -5.9, -2.5, 0.0], "optB88-vdW": [1.12, 1.82, -5.4, -2.1, 0.3], "RPBE": [1.11, 1.74, -4.6, -1.4, 0.8], "bonds_at_the_saddle": "O–H 1.16 Å", "log10_prefactor": 13.9}, {"step": "Cl* + OH* → HCl* + O*", "times": "4", "note": "Its lowest proposed path had no saddle. Any further barrier is the height of a pose on that path over the lowest one.", "rev-vdW-DF2": [1.37, 1.37, 1.0, 3.4, 5.0], "r²SCAN+rVV10": [1.51, 1.51, -0.5, 2.2, 4.0], "optB88-vdW": [1.35, 1.35, 1.2, 3.6, 5.2], "RPBE": [1.16, 1.16, 2.9, 4.9, 6.3], "log10_prefactor": 15.4}, {"step": "HCl* → HCl(g)", "times": "4", "rev-vdW-DF2": [0.36, 0.36, 10.5, 11.1, 11.4], "r²SCAN+rVV10": [0.43, 0.43, 9.8, 10.4, 10.9], "optB88-vdW": [0.37, 0.37, 10.4, 11.0, 11.3], "RPBE": [-0.06, 0.0, 13.0, 13.1, 13.1], "log10_prefactor": 14.2}]}, {"dose": "O2", "sum": "O* → 1/2 O2(g)", "steps": [{"step": "2 O* → O2*, with no saddle by assumption", "times": "1/2", "note": "Many starts of O2* fell apart as they relaxed on the learned potential PET-MAD, so the simulation lets it split and rejoin with no saddle, beside any path that has one. DFT didn't test that.", "reaction_energy_eV": {"rev-vdW-DF2": 6.85, "r²SCAN+rVV10": 7.38, "optB88-vdW": 6.89, "RPBE": 6.29}}, {"step": "O2* → O2(g)", "times": "1/2", "rev-vdW-DF2": [1.65, 1.65, -1.2, 1.7, 3.7], "r²SCAN+rVV10": [1.42, 1.42, 1.2, 3.7, 5.4], "optB88-vdW": [1.7, 1.7, -1.8, 1.2, 3.3], "RPBE": [1.24, 1.24, 3.1, 5.3, 6.8], "log10_prefactor": 16.2}]}, {"dose": "NH3", "sum": "4/3 NH3(g) → 2/3 N2(g) + 4 H*", "steps": [{"step": "NH3(g) → NH3*", "times": "4/3", "rev-vdW-DF2": [-1.12, 0.0, 5.3, 5.2, 5.2], "r²SCAN+rVV10": [-1.21, 0.0, 5.3, 5.2, 5.2], "optB88-vdW": [-1.12, 0.0, 5.3, 5.2, 5.2], "RPBE": [-0.67, 0.0, 5.3, 5.2, 5.2]}, {"step": "NH3* → NH2* + H*", "times": "4/3", "rev-vdW-DF2": [-0.83, 0.76, 5.8, 6.9, 7.7], "r²SCAN+rVV10": [-0.9, 0.78, 5.7, 6.8, 7.6], "optB88-vdW": [-0.82, 0.82, 5.2, 6.4, 7.3], "RPBE": [-0.65, 0.92, 4.1, 5.5, 6.5], "bonds_at_the_saddle": "N–H 1.33 Å", "log10_prefactor": 13.6}, {"step": "NH2* → NH* + H*", "times": "4/3", "rev-vdW-DF2": [-0.92, 0.52, 9.3, 10.0, 10.5], "r²SCAN+rVV10": [-1.03, 0.5, 9.5, 10.1, 10.6], "optB88-vdW": [-0.89, 0.59, 8.5, 9.3, 9.9], "RPBE": [-0.81, 0.62, 8.2, 9.1, 9.7], "bonds_at_the_saddle": "N–H 1.27 Å", "log10_prefactor": 14.5}, {"step": "NH* → H* + N*", "times": "4/3", "rev-vdW-DF2": [-0.2, 1.16, 2.6, 4.5, 5.9], "r²SCAN+rVV10": [-0.25, 1.21, 2.1, 4.1, 5.5], "optB88-vdW": [-0.2, 1.22, 2.0, 4.0, 5.4], "RPBE": [-0.2, 1.19, 2.4, 4.3, 5.7], "bonds_at_the_saddle": "N–H 1.30 Å", "log10_prefactor": 14.8}, {"step": "2 N* → N2*", "times": "2/3", "rev-vdW-DF2": [1.97, 2.59, -13.7, -8.9, -5.6], "r²SCAN+rVV10": [2.1, 2.78, -15.8, -10.7, -7.0], "optB88-vdW": [2.07, 2.63, -14.1, -9.3, -5.8], "RPBE": [2.01, 2.6, -13.8, -9.0, -5.6], "bonds_at_the_saddle": "N–N 1.82 Å", "log10_prefactor": 13.8}, {"step": "N2* → N2(g)", "times": "2/3", "rev-vdW-DF2": [1.61, 1.61, -0.6, 2.4, 4.4], "r²SCAN+rVV10": [1.8, 1.8, -2.6, 0.7, 3.0], "optB88-vdW": [1.5, 1.5, 0.6, 3.3, 5.2], "RPBE": [0.78, 0.78, 8.3, 9.7, 10.6], "log10_prefactor": 16.5}]}]}, "competing_reactions": {"fastest_steps_of_each_reactant_and_ligand": {"MoOCl4*": [{"step": "MoOCl4* → MoOCl2* + 2 Cl*, with no saddle by assumption", "note": "Many starts of MoOCl4* fell apart as they relaxed on the learned potential PET-MAD, so the simulation lets it split and rejoin with no saddle, beside any path that has one. DFT didn't test that.", "reaction_energy_eV": {"rev-vdW-DF2": -1.42, "r²SCAN+rVV10": -1.4, "optB88-vdW": -1.46, "RPBE": -1.45}}, {"step": "MoOCl4* → MoOCl3* + Cl*", "rev-vdW-DF2": [-1.06, 0.0, 12.2, 12.2, 12.2], "r²SCAN+rVV10": [-1.11, 0.0, 12.3, 12.3, 12.3], "optB88-vdW": [-1.06, 0.0, 12.3, 12.3, 12.3], "RPBE": [-0.89, 0.0, 12.3, 12.3, 12.3], "bonds_at_the_saddle": "Mo–Cl 2.58 Å", "log10_prefactor": 12.3}, {"step": "MoOCl4* → MoCl4* + O*", "values": "as above"}, {"step": "MoOCl4* → MoOCl4(g)", "rev-vdW-DF2": [6.07, 6.07, -46.6, -35.5, -27.7], "r²SCAN+rVV10": [6.79, 6.79, -54.3, -41.8, -33.1], "optB88-vdW": [5.98, 5.98, -45.6, -34.7, -27.0], "RPBE": [3.88, 3.88, -23.3, -16.2, -11.3], "log10_prefactor": 17.9}], "O2*": [{"step": "O2* → 2 O*", "rev-vdW-DF2": [-6.85, 0.08, 11.6, 11.7, 11.8], "r²SCAN+rVV10": [-7.38, 0.05, 11.9, 12.0, 12.1], "optB88-vdW": [-6.89, 0.08, 11.6, 11.8, 11.9], "RPBE": [-6.29, 0.14, 11.0, 11.2, 11.4], "bonds_at_the_saddle": "O–O 1.30 Å", "log10_prefactor": 12.4}, {"step": "O2* → O2(g)", "values": "as above"}], "NH3*": [{"step": "NH3* + N* → NH2* + NH*", "rev-vdW-DF2": [-0.63, 0.58, 7.3, 8.1, 8.7], "r²SCAN+rVV10": [-0.65, 0.62, 7.0, 7.8, 8.4], "optB88-vdW": [-0.62, 0.6, 7.1, 7.9, 8.5], "RPBE": [-0.45, 0.7, 6.1, 7.1, 7.8], "bonds_at_the_saddle": "N–H 1.22 Å, N–H 1.45 Å", "log10_prefactor": 13.2}, {"step": "NH3* → NH2* + H*", "values": "as above"}, {"step": "NH3* → NH3(g)", "rev-vdW-DF2": [1.12, 1.12, 4.3, 6.2, 7.5], "r²SCAN+rVV10": [1.21, 1.21, 3.3, 5.4, 6.8], "optB88-vdW": [1.12, 1.12, 4.3, 6.2, 7.4], "RPBE": [0.67, 0.67, 9.1, 10.2, 10.8], "log10_prefactor": 16.0}]}, "the_precursor_alone": {"about": "One dose and purge of the precursor on the clean face at 400 °C, in rev-vdW-DF2's simulation.", "gases_given_off_less_taken_up_per_nm2": {"MoOCl4(g)": -16, "MoCl4(g)": 13, "Cl2(g)": 4.3, "MoOCl3(g)": 1.4, "MoO2Cl2(g)": 0.037}, "left_on_each_nm2": {"O*": 14}, "doubt": "For its gases to leave at 400 °C, the model's crowding has to weaken their binding: MoCl4's by at least 3.1 eV, Cl2's by at least 3.7 eV and MoOCl3's by at least 2.6 eV. On a real face they may stay, or react in another way.", "one_of_its_routes": "MoOCl4(g) → MoCl4(g) + O*", "steps": [{"step": "MoOCl4(g) → MoOCl4*", "values": "as above"}, {"step": "MoOCl4* → MoCl4* + O*", "values": "as above"}, {"step": "MoCl4* → MoCl4(g)", "rev-vdW-DF2": [5.74, 5.74, -42.1, -31.6, -24.3], "r²SCAN+rVV10": [5.91, 5.91, -43.9, -33.1, -25.5], "optB88-vdW": [5.64, 5.64, -41.0, -30.7, -23.5], "RPBE": [3.59, 3.59, -19.2, -12.7, -8.2], "log10_prefactor": 18.9}]}, "by_thermodynamics": {"about": "Each reactant's most favourable overall reaction by itself or with the film, whatever its rate, among the calculated solids and this network's gases, by rev-vdW-DF2's free energy at 300 °C.", "MoOCl4": {"reaction": "3/2 Mo(s) + MoOCl4(g) → 2 MoCl2(s) + 1/2 MoO2(s)", "electronic energy, and free energy at 200, 300 and 400 °C with each gas at 1 bar, in eV": {"rev-vdW-DF2": [-2.94, -1.76, -1.53, -1.3], "r²SCAN+rVV10": [-3.42, -2.24, -2.01, -1.78], "optB88-vdW": [-3.24, -2.06, -1.83, -1.6], "RPBE": [-1.34, -0.16, 0.08, 0.31]}, "agreement": "The functionals disagree on the sign at 300 °C, where they differ by up to 2.09 eV, or 153% of its mean size."}, "O2": {"reaction": "Mo(s) + O2(g) → MoO2(s)", "electronic energy, and free energy at 200, 300 and 400 °C with each gas at 1 bar, in eV": {"rev-vdW-DF2": [-6.27, -5.32, -5.13, -4.94], "r²SCAN+rVV10": [-6.48, -5.53, -5.34, -5.15], "optB88-vdW": [-6.56, -5.61, -5.42, -5.23], "RPBE": [-5.19, -4.23, -4.04, -3.86]}, "agreement": "The functionals agree on the sign at 300 °C, where they differ by up to 1.38 eV, or 28% of its mean size."}, "NH3": {"reaction": "2 Mo(s) + NH3(g) → Mo2N(s) + 3/2 H2(g)", "electronic energy, and free energy at 200, 300 and 400 °C with each gas at 1 bar, in eV": {"rev-vdW-DF2": [-0.29, -0.78, -0.82, -0.86], "r²SCAN+rVV10": [-0.12, -0.61, -0.64, -0.69], "optB88-vdW": [-0.35, -0.84, -0.88, -0.92], "RPBE": [0.37, -0.12, -0.16, -0.2]}, "agreement": "The functionals agree on the sign at 300 °C, where they differ by up to 0.72 eV, or 115% of its mean size."}}, "decomposition_in_the_gas": {"method": "Single points in Gaussian bases in our DFT code, on PBE0-D3(BJ) structures, for the single steps that a search with the learned potential OrbMol-v2 found likeliest. Saddles have transition-state theory's rates, and bonds that break without one a ceiling, from rejoining at every collision. The rates are for 10 Pa of the vapour in 100 Pa of N2, and are forward ones alone, so less is lost where the products rejoin. Surfaces, chains and routes of several steps aren't counted, and can be far faster. Against 5 measured rates of silanes' and aluminium alkyls' eliminations at high pressure, the rates were off by a mean factor of 18.1 in ωB97M-V, 19.8 in PBE0-D3(BJ) and 86.0 in r²SCAN-D4. As free-energy barriers, in ωB97M-V, 8 differences between them of over 0.2 eV (0.68 on average) were 29% off, and 100% had the right sign. So ωB97M-V missed our pass mark (tenfold, with differences under 50% off and 85% right in sign). No transition metal's rate was checked, nor the slowing at low pressure. These rates aren't in the simulation.", "MoOCl4": {"fastest_at_400_°C": "MoOCl4 → MoOCl3 + Cl", "log10 of a ceiling on the calculated channels' forward rate per second at 200, 300 and 400 °C": {"ωB97M-V": [-3.8, -0.9, 1.0], "PBE0-D3(BJ)": [-5.6, -2.3, -0.1], "r²SCAN-D4": [-8.2, -4.3, -1.8], "ωB97M(2)": [-5.7, -2.4, -0.2], "CCSD(T)": [-4.7, -1.6, 0.4]}}, "O2": {"fastest_at_400_°C": "O2 → 2 O", "log10 of a ceiling on the calculated channels' forward rate per second at 200, 300 and 400 °C": {"ωB97M-V": [-48.3, -38.7, -32.0], "PBE0-D3(BJ)": [-49.1, -39.4, -32.5], "r²SCAN-D4": [-51.4, -41.2, -34.1], "ωB97M(2)": [-47.9, -38.4, -31.7], "CCSD(T)": [-45.8, -36.6, -30.2]}}, "NH3": {"fastest_at_400_°C": "NH3 → NH2 + H", "log10 of a ceiling on the calculated channels' forward rate per second at 200, 300 and 400 °C": {"ωB97M-V": [-38.2, -29.6, -23.6], "PBE0-D3(BJ)": [-36.8, -28.6, -22.7], "r²SCAN-D4": [-36.3, -28.1, -22.3], "ωB97M(2)": [-38.4, -29.8, -23.8], "CCSD(T)": [-37.9, -29.4, -23.5]}}}}, "simulated_growth": {"about": "Simulated every 25 °C. Growth is the metal's atoms a nm² in the last cycle, and counts from 0.15. It's unlimited, as in chemical vapour deposition, if it's over 30 or if a dose of the precursor by itself still deposits over a quarter as much after 200 to 1,900 s of it, on the shared steps, which lack any traps or routes that this cycle's add. That deposit may then still be changing, by tenfold or more. What one reactant deposits otherwise is named at about that share, and etching is a net loss of the metal. Such rates assume an endless supply of gas. Self-limited growth needn't be saturated, since the cycle may clear the residues that stop a reactant by itself. A window is where growth is self-limited, the metal's share of the deposit is within 9 at.% of the film's, the precursor doesn't go on depositing with its residues, and no foreign solid is named. One is named only if it's favoured at the end of every dose (in unlimited growth, of the precursor's), among the elements and the incomplete set of compounds, nearly all binary, that were calculated. The face also has to hold over one atom a nm² of each of its foreign elements, even if only in whole ligands, so a solid may be favoured within a window too. Of several, the one that gains most for each of its atoms is named, though another may be more stable. All four functionals put every checked deposition from a halide, a carbonyl or RuO4 too far uphill, by about half of its enthalpy's mean size, so a lack of growth, or etching, may be false even where they agree.", "doubt": "Near or below the simulated amounts of O*, DFT's layers rebuild the face or react, so their saturation is unsure, and a real face may go on reacting.", "rev-vdW-DF2": {"outcomes": {"50 to 650 °C": "no growth of Mo, with solid MoO2 favoured"}, "°C": [100, 150, 200, 250, 300, 350, 400], "Mo in a cycle": [0, 0, 0, 0, 0, 0, 0], "Mo from the precursor alone": [0, 0, 0, 0, 0, 0, 0], "at_400_°C_where_the_cycles_give_no_growth": {"left_on_each_nm2": {"O*": 15, "N*": 8.7}}}, "r²SCAN+rVV10": {"outcomes": {"50 to 650 °C": "no growth of Mo, with solid MoO2 favoured"}, "°C": [100, 150, 200, 250, 300, 350, 400], "Mo in a cycle": [0, 0, 0, 0, 0, 0, 0], "Mo from the precursor alone": [0, 0, 0, 0, 0, 0, 0], "at_400_°C_where_the_cycles_give_no_growth": {"left_on_each_nm2": {"O*": 15, "N*": 10}}}, "optB88-vdW": {"outcomes": {"50 to 650 °C": "no growth of Mo, with solid MoO2 favoured"}, "°C": [100, 150, 200, 250, 300, 350, 400], "Mo in a cycle": [0, 0, 0, 0, 0, 0, 0], "Mo from the precursor alone": [0, 0, 0, 0, 0, 0, 0], "at_400_°C_where_the_cycles_give_no_growth": {"left_on_each_nm2": {"O*": 16, "N*": 8.1}}}, "RPBE": {"outcomes": {"50 to 650 °C": "no growth of Mo, with solid Mo4O11 favoured"}, "°C": [100, 150, 200, 250, 300, 350, 400], "Mo in a cycle": [0, 0, 0, 0, 0, 0, 0], "Mo from the precursor alone": [0, 0, 0, 0, 0, 0, 0], "at_400_°C_where_the_cycles_give_no_growth": {"left_on_each_nm2": {"O*": 14, "N*": 7.8}}}, "rev-vdW-DF2, if every adsorbate crowds every other": {"50 to 650 °C": "no growth of Mo, with solid MoO2 favoured"}, "rev-vdW-DF2, if a metal atom can join or leave the film with one halogen, as at a kink": {"50 to 650 °C": "no growth of Mo, with solid MoO2 favoured"}}, "one_simulated_cycle": {"about": "Cycle 3 of rev-vdW-DF2's simulation at 400 °C, on each nm². Only the largest amounts are given.", "doses": [{"dose": "MoOCl4", "gases_given_off_less_taken_up": {"N2(g)": 0.18, "O2(g)": 0.0087}, "left_after_its_purge": {"O*": 15, "N*": 8.3}}, {"dose": "O2", "gases_given_off_less_taken_up": {"N2(g)": 0.12, "O2(g)": -0.049}, "left_after_its_purge": {"O*": 15, "N*": 8.1}}, {"dose": "NH3", "gases_given_off_less_taken_up": {"H2(g)": 2.7, "NH3(g)": -1.8, "N2(g)": 0.61, "O2(g)": 0.04}, "left_after_its_purge": {"O*": 15, "N*": 8.7}}]}, "simulated_window_up_to_400_°C": {"rev-vdW-DF2": "none", "r²SCAN+rVV10": "none", "optB88-vdW": "none", "RPBE": "none", "agreement": "No functional has one.", "rev-vdW-DF2, if every adsorbate crowds every other": "none", "rev-vdW-DF2, if the steps whose tops weren't found have no barrier": "none", "rev-vdW-DF2, if a metal atom can join or leave the film with one halogen, as at a kink": "none"}}